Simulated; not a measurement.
{"formula": "CuPdSbS3", "space_group": "P2_12_12_1", "property": "point defect", "of": {"defect": "Sb vacancy"}, "method": {"name": "r²SCAN supercell at one k-point, searched from several starting structures in PBEsol, corrected for its size, and set against HSE06's band edges", "program": "VASP 6.6.1, with our DFT code for the band edges and the permittivity, and pydefect 0.10.1 for the correction"}, "notes": ["Charges from +1 to −3 were calculated, in a supercell of 96 atoms whose images lie 12.6 Å apart. There, at one mean-value k-point, away from Γ, VASP relaxed 37 defect structures with PBEsol, and then, with r²SCAN, the best at each charge that the defect held. A relaxation stops, often at its first step in the second functional, once it is predicted to gain under 4 meV more in the first or 8 meV in the second, and that gain is counted. One that runs out of steps may have up to 50 meV left. The size correction (after Kumagai and Oba) uses a static permittivity of 20 to 29 by axis.", "At a charge of −1 or above, the vacancy's holes can bond the anions around it in many ways. So further starting structures brought those anions together, or moved one towards the empty site. The most promising new structures, if any, were also relaxed in r²SCAN, and count where it finds them clearly lower. A still lower one isn't ruled out.", "The remaining notes are on the crystal's structure and ground state.", "r²SCAN puts Cu's and Ag's filled d levels too high, so such a compound's gap is typically 0.6 to 1.1 eV too narrow, and can close."], "caution": "Some of these results are doubtful; see the notes after them.", "structure": {"cell": {"a": 5.013, "b": 7.557, "c": 12.714}, "sites": [["Cu", "4a", 0.0266, 0.1184, 0.4361], ["Pd", "4a", 0.0059, 0.6303, 0.7508], ["Sb", "4a", 0.0417, 0.1241, 0.1278], ["S", "4a", 0.2203, 0.1284, 0.9134], ["S", "4a", 0.2284, 0.6295, 0.9161], ["S", "4a", 0.2491, 0.379, 0.7054]], "relaxed_in": "r²SCAN", "starting_structure": "a calculated one from the Open Quantum Materials Database"}, "values": {"host_band_gap_eV": 1.34, "stable_charges": [1, -2, -3], "further_charges_may_be_stable": true, "transition_levels": [{"charges": "+1/-2", "above_valence_band_eV": 0.5, "below_conduction_band_eV": 0.84}, {"charges": "-2/-3", "above_valence_band_eV": 1.04, "below_conduction_band_eV": 0.3}], "formation_energy_with_fermi_level_at_valence_band_top_eV": {"+1": 1.36, "0": 1.86, "-1": 2.36, "-2": 2.86, "-3": 3.9}, "formation_energy_with_fermi_level_in_mid_gap_eV": 1.52, "growth_for_these_energies": {"favours_the_defect": "most", "chemical_potentials_from_elements_at_0_K_eV": {"Sb": -0.85}, "in_equilibrium_with": ["solid CuS from the Materials Project", "solid PdS₂ from the Materials Project"]}, "opposite_growth": {"chemical_potentials_from_elements_at_0_K_eV": {"Sb": -0.21}, "in_equilibrium_with": ["solid Cu₉Sb₄S₁₂ (structure by analogy)", "solid PdSbS from the Materials Project", "solid Sb₂S₃ from the Materials Project"], "adds_to_formation_energy_eV": 0.63}, "unpaired_electrons": {"+1": 0, "-2": 1, "-3": 0}, "capture_of_a_carrier": {"charge_before": 1, "captures": "electron", "zero_phonon_line_eV": 0.84, "relaxation_energy_eV": 0.52, "mean_phonon_energy_meV": null, "huang_rhys_factor": null, "classical_barrier_to_nonradiative_capture_eV": null, "emission_peak_if_radiative_eV": null, "emission_width_at_300_K_eV": null}}, "ground_state": {"method": "r²SCAN", "program": "our DFT code", "energy_above_hull_meV_per_atom": 0, "magnetic_order": "none"}, "notes_on_the_results": {"notes": ["Aligned by the mean electrostatic potential, HSE06's valence-band top lies 0.50 eV below r²SCAN's, and its conduction-band bottom 0.15 eV above r²SCAN's, whose gap is 0.70 eV with the supercell's settings. These values leave out spin–orbit coupling, which narrows the ground state's gap by 0.03 eV. Unless it is said below, a deep level stays put while those edges move, so its depth changes by that edge's shift.", "The level (+1/−2) takes more than one electron at once, but there the charge 0 lies 0.00 eV higher and −1 lies 0.00 eV higher, so near that a negative U isn't shown.", "At a charge of −3, its 4 nearest S (at first 2.52 to 2.87 Å away) move about 0.05 Å inwards. At a charge of −2, with one unpaired electron and 56% of the atoms' spin on two S and one Cu, its 4 nearest S (at first 2.52 to 2.87 Å away) move by up to 0.2 Å inwards. At a charge of +1, one S atom nearby moves 2.2 Å, into the empty site, and then has 2 S at 2.10 to 2.13 Å.", "At a charge of −1 it or the atoms near it can rearrange, but the best such structure that was found misses being stable by 0.00 eV where it comes nearest: one S atom nearby moves 1.2 Å towards the site, and then has 1 S at 2.03 Å and 1 Pd at 2.34 Å.", "At a charge of +1 the defect can capture an electron from the conduction-band bottom, which frees 0.84 eV. The atoms then rearrange, by 16.1 amu^½ Å in mass-weighted distance, and give 0.52 eV to phonons, so the emission peaks at 0.32 eV. Of that relaxation, 0.02 eV is the correction for the cell's size, mostly for the ions' polarisation beyond it. The motion and its forces are only those within the cell. An atom moves by 1.5 Å or more, so that distance is too long if a like site lies nearer. By the forces that set off that motion, the phonons' mean energy is 12 meV, and so the Huang–Rhys factor is 45. That makes the band 0.18 eV wide at half its height in the cold, and 0.39 eV at 300 K. The two states' parabolas cross 0.05 eV up, which is the classical barrier to capture without light. Any error in HSE06's gap passes into these energies. This capture is at the level (+1/0), 0.50 eV above the valence-band top and 0.84 eV below the conduction-band bottom. That isn't among the levels above, since the state at a charge of 0 misses being stable by 0.00 eV where it comes nearest. In that state, with one unpaired electron and 67% of the atoms' spin on one S and two Cu, its 4 nearest S (at first 2.52 to 2.87 Å away) move by up to 0.2 Å outwards and 0.4 Å inwards, and two S have formed a bond of 2.30 Å. One pair of parabolas doesn't describe so long a move, so the phonons' energy, the Huang–Rhys factor and the barrier can't be trusted. By these energies so much of what the capture frees goes to phonons that it would hardly give light, so its peak and width are only for information. In our tests in GaN, this method's emission peaks were 0.15 to 0.9 eV too low.", "These further numbers aren't settled. At a charge of −2 the search for a trapped hole found one that is bound by 0.66 eV, but only 21% of it lies on its leading atom. The distortion that traps the hole costs 0.10 eV, so that its light would peak at 0.58 eV.", "With the Fermi level less than 0.04 eV below the conduction-band bottom its energy is below zero, so it would form until it had pushed the Fermi level back.", "The depth of the level (−2/−3) is nearly all the valence-band top's move to HSE06's and the size correction, so it may in truth be shallow. Only the nearest neighbours are listed, so longer bonds may be left out."], "on_the_method": {"known_error": "This sort of defect wasn't checked systematically, but donors' levels deeper than 0.1 eV were 0.4 eV from measured ones on average, and anion vacancies' 0.6 eV; formation energies were 0.5 eV off for Schottky and Frenkel pairs, nearly all in halides, and a like calculation of neutral oxygen vacancies was 0.8 eV off."}}, "run_times": {"this_property": ["Our DFT code, r²SCAN single point (24 atoms, 24 k-points): 25 s on 4 vCPUs (Intel Xeon 6975P-C).", "Our DFT code, HSE06 single point with band energies (24 atoms, 54 k-points, bands at 3 k-points): 5.2 min on 32 vCPUs (Intel Xeon).", "Our DFT code, r²SCAN single point with band energies (24 atoms, 48 k-points, bands at 4 k-points): 47 s on 4 vCPUs (Intel Xeon).", "Our DFT code, r²SCAN DFPT Γ-point phonons, permittivity and Born charges with their ground state (24 atoms, 96 k-points, further k-points of its own for the field's response): 9.1 min on 16 vCPUs (Intel Xeon).", "pydefect, finite-size charge corrections, 48 runs: 2 to 4 s each on 4 vCPUs, summing to 1.9 min.", "Its runs, timed or not, include those on the perfect crystal, and any on an element, but not those behind its hull of competing phases."]}}